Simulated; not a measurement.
{"formula": "Ba6Sn2NF", "space_group": "Fm-3m", "property": "plasma frequency and Fermi velocity", "method": {"name": "r²SCAN+rVV10", "program": "The DFT code and BoltzTraP2 26.3.1", "known_error": "In our tests on 28 metals, its plasma frequencies missed the measured ones by 13% in the median and were mostly too high, most of all in the magnets Fe and FeSn, at 1.7 and 2.6 times the measured."}, "caution": "Some of these results are doubtful; see the notes after them.", "values": {"plasma_frequency_eV": null, "rms_fermi_velocity_1e5_m_per_s": null, "resistivity_times_mean_free_path_1e-16_ohm_m2": null}, "structure": {"cell": {"a": 10.99}, "sites": [["Ba", "24e", 0.2427, 0, 0], ["Sn", "8c", 0.25, 0.25, 0.25], ["N", "4a", 0, 0, 0], ["F", "4b", 0.5, 0.5, 0.5]], "relaxed_in": "r²SCAN+rVV10", "starting_structure": "a calculated one from the Alexandria database"}, "ground_state": {"method": "r²SCAN+rVV10", "program": "dft", "energy_above_hull_meV_per_atom": 0, "magnetic_order": "none"}, "notes_on_the_results": {"notes": ["BoltzTraP2 interpolated the bands from 1059 irreducible k-points. The sums over the Fermi surface are at 300 K, without spin–orbit coupling. The plasma frequency is Drude's, unscreened. All electrons are taken to have one mean free path λ, which isn't calculated. Correlations that make electrons heavier are left out. The figures below failed a check, so they are only a guide, and aren't given as values.", "The plasma frequency is 0.43 eV in all directions. The root-mean-square velocity is 3.83 × 10⁵ m/s. On their own k-mesh, these sums have 0.016 states per eV and atom at the Fermi level.", "The resistivity times λ is 1100 × 10⁻¹⁶ Ω m² in all directions. A product of over 999 isn't given as a value, since it is only rough, and the k-mesh's noise can make it far too low.", "With under 0.02 states per eV and atom at the Fermi level the sums are unsure, since the k-meshes may miss or misjudge such small pockets of carriers.", "The remaining notes are on the crystal's structure and ground state.", "The ground state's bands, in r²SCAN+rVV10, touch or overlap only slightly, and that functional can close a real gap."]}, "run_times": {"this_property": ["r²SCAN+rVV10 single point with band energies, 2 runs (10 atoms, 5×5×5 k-mesh): 13 s (bands at 16 k-points) and 17 s (bands at 35 k-points) on 4 vCPUs (AMD EPYC).", "r²SCAN+rVV10 single point with band energies, 9 runs (10 atoms, 5×5×5 k-mesh): from 10 s (bands at 72 k-points) to 47 s (bands at 1,059 k-points) on 16 vCPUs (AMD EPYC), summing to 2.8 min.", "BoltzTraP2, band interpolation and Boltzmann transport, 6 runs (10 atoms, 11 bands): from 3 s (16 irreducible k-points) to 26 s (1,059 irreducible k-points) on 4 vCPUs (AMD EPYC), summing to 47 s.", "Together these used 50 vCPU-minutes."]}}